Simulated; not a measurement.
{"formula": "Mn2O3", "space_group": "Pbca", "property": "relaxed structure and ground state", "method": {"name": "revPBE", "program": "dft", "in_general": "The crystal is relaxed with density functional theory in a plane-wave PAW code, using revPBE, a GGA functional, with spin. DFT starts from a learned potential's guess (PET-MAD or PET-OMat) where that lies near the starting structure, and from the starting structure too where the guess goes far. A few collinear magnetic orders are tried wherever a moment survives, and the relaxation keeps the starting symmetry unless such an order lowers it. All this is at 0 K, for perfectly ordered crystals, without zero-point energy, spin–orbit coupling, a Hubbard U or long-range dispersion forces."}, "structure": {"cell": {"a": 9.533, "b": 9.558, "c": 9.537}, "sites": [["Mn", "4a", 0, 0, 0], ["Mn", "4b", 0, 0, 0.5], ["Mn", "8c", 0.0095, 0.2472, 0.2158], ["Mn", "8c", 0.2135, 0.0004, 0.755], ["Mn", "8c", 0.2424, 0.7159, 0.0089], ["O", "8c", 0.0758, 0.6241, 0.1513], ["O", "8c", 0.0828, 0.1252, 0.8563], ["O", "8c", 0.1197, 0.6488, 0.4224], ["O", "8c", 0.135, 0.1489, 0.5881], ["O", "8c", 0.1449, 0.5797, 0.8808], ["O", "8c", 0.1538, 0.0866, 0.1356]], "relaxed_in": "revPBE", "starting_structure": "a measured one from the Crystallography Open Database", "before_relaxation": {"space_group": "Pbca", "cell": {"a": 9.405, "b": 9.423, "c": 9.416}, "sites": [["Mn", "4a", 0, 0, 0], ["Mn", "4b", 0, 0, 0.5], ["Mn", "8c", 0.0059, 0.2475, 0.2152], ["Mn", "8c", 0.2147, 0.0013, 0.753], ["Mn", "8c", 0.2456, 0.7149, 0.0046], ["O", "8c", 0.0805, 0.6276, 0.1492], ["O", "8c", 0.0851, 0.1299, 0.8557], ["O", "8c", 0.1241, 0.6469, 0.4196], ["O", "8c", 0.1343, 0.1471, 0.5869], ["O", "8c", 0.1443, 0.5824, 0.8745], ["O", "8c", 0.1503, 0.0847, 0.133]]}}, "values": {"volume_Å3_per_atom": 10.86, "density_g_per_cm3": 4.83, "formation_energy_eV_per_atom": -1.54, "band_gap_eV": 0.17, "least_direct_gap_eV": 0.19, "magnetic_order": "antiferromagnetic", "net_spin_moment_μB_per_formula_unit": 0.0, "largest_atomic_spin_moment_μB": 3.22}, "measured": ["Measured at an unlisted temperature: a = 9.405 Å, b = 9.423 Å and c = 9.416 Å (Geller, Acta Crystallographica B, 1971; COD 9007520). The relaxed volume is 4.1% larger. In the measured cell, the relaxed fractional coordinates put every atom within 0.07 Å of its measured place."], "notes_on_the_results": {"notes": ["Relaxed Mn₂O₃: space group Pbca, 80 atoms in the primitive cell, 10.86 Å³ per atom, 4.83 g/cm³", "Neighbours: Mn1 and Mn2 have 6 O at 1.94 to 2.12 Å [MnO₆ octahedron, angles 84 to 96°]. Mn3 and Mn4 have 6 O at 1.89 to 2.40 Å. Mn5 has 6 O (4 at 1.90 to 2.01 and 2 at 2.27 to 2.38 Å). O1, O4 and O6 have 4 Mn at 1.89 to 2.27 Å. O2, O3 and O5 have 4 Mn (3 at 1.93 to 2.03 and 1 at 2.32 to 2.40 Å). The shortest Mn–Mn distance is 3.09 Å.", "Formation energy: −1.540 eV per atom, from α-Mn (space group I-43m, taken as ferrimagnetic, unlike the real metal) and O₂ molecules.", "Magnetism: antiferromagnetic, with no net moment. Spins are opposed in half of the Mn3–Mn5 pairs at 3.09 Å and in half of the Mn1–Mn4 pairs at 3.10 Å. The moments within atomic spheres, whose radii are about 0.4 of each atom's shortest bond and so grow with it, are Mn1 ±3.20; Mn2 ±3.11; Mn3 ±3.22 and ±3.18; Mn4 ±3.20 and ±3.09; Mn5 ±3.17 and ±3.08; O1 ±0.04; O2 ±0.03; O3 ±0.04; O4 ±0.06 and ±0.03; O6 ±0.06 μB.", "This is the lowest state found from 80 collinear starts. On the structure relaxed from parallel spins, rougher runs with fewer k-points give the states these energies in meV per Mn, by the share of Mn–Mn pairs that are opposed: this order (1/3 at 3.15 Å, 1/3 at 3.17 Å, 1/3 at 3.63 Å, 2/3 at 3.64 Å and half at 4.78 Å), −5.6; 1/3 at 3.15 Å, 1/3 at 3.17 Å, 1/3 at 3.63 Å, 2/3 at 3.64 Å and 1/3 at 4.78 Å, −5.5; 29% at 3.15 Å, 5/12 at 3.17 Å, 29% at 3.63 Å, 7/12 at 3.64 Å and 29% at 4.78 Å, −2.7; 5/12 at 3.15 Å, 1/3 at 3.17 Å, 5/12 at 3.63 Å, 2/3 at 3.64 Å and 5/12 at 4.78 Å, −1.6; parallel, 0; all at 3.15 Å, none at 3.17 Å, all at 3.63 Å, none at 3.64 Å and none at 4.78 Å, +63. With each relaxed and with the full k-points, this state lies 20 meV per Mn below parallel spins. The list leaves out further states, from −1.3 up.", "This order shifts atoms by up to 0.03 Å, which is averaged out in the structure above. Before that averaging, half of Mn5 has 6 O (4 at 1.89 to 2.01 and 2 at 2.31 to 2.33 Å) and half has 6 O at 1.91 to 2.42 Å; Mn1 has 6 O at 1.96 to 2.12 Å; half of Mn3 has 6 O at 1.92 to 2.41 Å and half has 6 O at 1.90 to 2.38 Å.", "Band gap (revPBE): 0.17 eV, indirect, from the zone-boundary point k = (0, 0, 0.5) to a point near k = (0.25, 0, 0.25). At their nearest, the two edges' k-points lie 0.23 Å⁻¹ apart. The least direct gap is 0.19 eV, at a point near k = (0.21, 0.04, 0.29). Here k is in the reciprocal axes of the conventional cell."]}, "run_times": {"this_calculation": ["The learned potential PET-OMat, first guess at the structure, which DFT may not use (80 atoms): 12 s on 4 vCPUs (Intel Xeon).", "revPBE single point, 87 runs (spin-polarised): from 20 s to 4.2 min (both of those: 80 atoms, 3×3×3 k-mesh, light settings) on 16 vCPUs, summing to 1.9 h.", "revPBE relaxation, 8 runs (80 atoms, spin-polarised): from 2.4 min (108 k-points, 2 steps) to 18 min (54 k-points, 16 steps) on 16 vCPUs (AMD EPYC), summing to 57 min.", "revPBE single point with band energies, 2 runs (80 atoms, 54 k-points, spin-polarised): 2.9 min (bands at 37 k-points) and 3.0 min (bands at 49 k-points) on 16 vCPUs (AMD EPYC).", "Together these used 46 vCPU-hours."]}}